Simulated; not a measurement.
{"formula": "EuInCl3", "space_group": "Cmcm", "property": "relaxed structure and formation energy", "method": {"name": "r²SCAN+rVV10", "program": "dft"}, "notes": ["A learned potential took the relaxation's first steps, and DFT finished it. No distortion of lower symmetry was looked for, except any that an order of spins or orbitals brings, so the crystal may be unstable against one.", "The hull is built from a list of measured and predicted phases of these elements, in the same method. Most of those were relaxed by a learned potential and then loosely by DFT, which in a few left the potential's cell as it was.", "A label such as Cl1 counts that element's sites, in the structure's order.", "Our list of phases has no other structure of this formula, so none was compared.", "r²SCAN can make the volume of a compound of divalent Eu 5% too small.", "r²SCAN+rVV10 can choose the wrong magnetic order, or give one to a crystal that really has none."], "caution": "Some of these results are doubtful; see the notes after them.", "structure": {"cell": {"a": 4.254, "b": 13.158, "c": 10.542}, "sites": [["Eu", "4a", 0, 0, 0], ["In", "4c", 0, 0.2536, 0.25], ["Cl", "4c", 0, 0.9213, 0.25], ["Cl", "8f", 0, 0.3604, 0.5469]], "relaxed_in": "r²SCAN+rVV10", "before_relaxation": {"source": "a calculated one from the Open Quantum Materials Database", "space_group": "Cmcm", "cell": {"a": 4.175, "b": 13.572, "c": 10.489}, "sites": [["Eu", "4a", 0, 0, 0], ["In", "4c", 0, 0.2608, 0.25], ["Cl", "4c", 0, 0.9283, 0.25], ["Cl", "8f", 0, 0.3648, 0.5458]]}}, "values": {"formation_energy_eV_per_atom": -2.046, "energy_above_hull_meV_per_atom": 84, "cohesive_energy_eV_per_atom": 3.84, "band_gap_eV": 0.36, "gap_is_direct": true, "least_direct_gap_eV": 0.36, "density_g_per_cm3": 4.2, "volume_Å3_per_atom": 29.51, "magnetic_order": "ferromagnetic", "kind_of_order_is_decided_in_this_method": false, "net_moment_μB_per_formula_unit": 7.0, "dimensions_of_bonding": 3, "is_polar": false, "nearest_neighbours_Å": {"Eu–Cl": 2.83, "In–Cl": 3.06}, "neighbours": {"Eu": "6 Cl (2 at 2.83 and 4 at 2.85 Å) [EuCl₆ octahedron, angles 84 to 96°]", "In": "8 Cl (2 at 3.06, 4 at 3.37 and 2 at 3.43 Å)", "Cl1": "2 Eu at 2.83 Å and 2 In at 3.06 Å", "Cl2": "2 Eu at 2.85 Å (96° apart) and 3 In (2 at 3.37 and 1 at 3.43 Å)"}, "lowest_mixture_of_other_formulas": [{"formula": "Eu6Cl13", "space_group": "C2/c", "share_of_atoms": 0.633, "formation_energy_eV_per_atom": -2.831, "structure_is_by_analogy": true}, {"formula": "In7Cl9", "space_group": "Pa-3", "share_of_atoms": 0.296, "formation_energy_eV_per_atom": -1.137, "structure_is_from": "the Materials Project"}, {"formula": "In", "share_of_atoms": 0.07}], "energy_above_that_mixture_meV_per_atom": 84}, "notes_on_the_results": {"notes": ["Through its 6 Cl, Eu shares edges with 2 Eu and 6 In, and corners with 2 Eu (Eu–Cl–Eu 137°) and 4 In. Through its 8 Cl, In shares faces with 2 In, edges with 6 Eu and 4 In, and corners with 4 Eu.", "The formation energy is relative to distorted bcc Eu (antiferromagnetic in r²SCAN+rVV10), fcc In and Cl₂ molecules.", "The magnetic order is undecided, since the lowest states are too close to rank with confidence.", "The gap depends on the order: in r²SCAN+rVV10 and on the same k-points, another state, with opposed spins and no net moment, has a gap that is 0.08 eV wider.", "The band gap is direct, at the zone-boundary point k = (0, 1, 0). Both edges of the gap belong to the majority spin. The valence bands are as high at Γ, to within 0.01 eV. r²SCAN puts europium's filled 4f states too high, so the real gap may be much wider than r²SCAN's. Here k is in the reciprocal axes of the conventional cell."], "on_the_method": {"known_error": "On compounds with a large volume per atom in our tests, it missed measured formation enthalpies by 0.06 eV per atom and volumes by 1.7% on average. Its competing phases and elements may have used any of our builds. Put on one zero, their energies agreed within 0.13 meV per atom in nine of ten, but about one magnetic run in fifty ended in another state."}}, "run_times": {"relaxation_and_ground_state": ["The learned potential PET-OMat, first guess at the structure, which DFT may not use (10 atoms): 10 s on 4 vCPUs (AMD EPYC).", "r²SCAN+rVV10 single point, 10 runs (spin-polarised): from 9 s (10 atoms, 48 k-points, light settings) to 30 s (20 atoms, 24 k-points, light settings) on 4 vCPUs, summing to 2.6 min.", "r²SCAN+rVV10 single point, 2 runs (20 atoms, 24 k-points, spin-polarised, light settings): 4 to 6 s each on 16 vCPUs (AMD EPYC 9R45).", "r²SCAN+rVV10 relaxation, 3 runs (spin-polarised): from 8 s (10 atoms, 144 k-points, 2 steps) to 15 s (20 atoms, 80 k-points, 2 steps) on 16 vCPUs, summing to 35 s.", "r²SCAN+rVV10 relaxation (10 atoms, 160 k-points, spin-polarised, 2 steps): 25 s on 4 vCPUs (AMD EPYC 9R45).", "r²SCAN+rVV10 relaxation (20 atoms, 80 k-points, spin-polarised, 2 steps): 4 s on one H100 GPU.", "r²SCAN+rVV10 single point with band energies, 2 runs (10 atoms, 160 k-points, spin-polarised): 63 s (bands at 8 k-points) and 3.8 min (bands at 99 k-points) on 4 vCPUs.", "Together these used 44 vCPU-minutes and 4 s of an H100."]}}